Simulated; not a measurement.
{"formula": "SrAl2Si2O8", "space_group": "C2/c", "property": "refractive index and optical absorption", "method": {"name": "r²SCAN by independent particles, moved to HSE06's gap, without excitons, local fields, phonons or spin–orbit coupling", "program": "dft", "known_error": "In our tests on 54 crystals with direct gaps over 1.2 eV, it missed the refractive index measured below the gap by 3% on average, while Abbe numbers were about a quarter too high, and absorption near the edge was often only half the measured."}, "notes": ["The onsets share the error of HSE06's gap. In our tests on 19 crystals other than halides to which it gave over 6 eV, HSE06 missed the measured gap, mostly an edge of absorption, by 0.65 eV on average, and was usually too narrow.", "The remaining notes are on the crystal's structure and ground state.", "A real form can lie above another if it is made at high pressure or temperature. DFT can also misrank two forms, as r²SCAN puts rutile above anatase, and hcp Co above bcc.", "The gap in r²SCAN is typically 20 to 30% too narrow, by our tests."], "values": {"refractive_index_at_long_wavelengths": 1.56, "electronic_permittivity": 2.44, "refractive_index_at_589_nm": 1.57, "refractive_index_at_589_nm_by_polarisation": {"at 35° from a": 1.56, "along b": 1.57, "at 25° from c": 1.58}, "birefringence_at_long_wavelengths": 0.016, "birefringence_at_589_nm": 0.016, "abbe_number": 75, "onset_of_direct_absorption_at_1_per_μm_eV": 7.36, "onset_above_band_gap_eV": 0.82, "onset_of_direct_absorption_at_10_per_μm_eV": 8.23, "direct_absorption_at_589_nm_per_μm": 0, "efficiency_of_an_ideal_solar_cell_0.5_μm_thick_by_direct_absorption_percent": 0.0}, "measured": ["Measured: refractive index 1.5871 (at 589 nm, greatest principal value, immersion).", "Measured: refractive index 1.5741 (at 589 nm, least principal value, immersion)."], "structure": {"cell": {"a": 13.088, "b": 13, "c": 8.405, "beta": 99.95}, "sites": [["Sr", "8f", 0.1847, 0.2473, 0.202], ["Al", "8f", 0.0799, 0.3704, 0.5231], ["Al", "8f", 0.1332, 0.0728, 0.8863], ["Si", "8f", 0.0786, 0.1371, 0.5126], ["Si", "8f", 0.1416, 0.4237, 0.8992], ["O", "8f", 0.0461, 0.1319, 0.9948], ["O", "8f", 0.0545, 0.3742, 0.9923], ["O", "8f", 0.1078, 0.25, 0.4473], ["O", "8f", 0.1196, 0.0593, 0.3876], ["O", "8f", 0.1318, 0.4532, 0.3952], ["O", "8f", 0.1386, 0.1242, 0.6969], ["O", "8f", 0.1437, 0.3754, 0.7224], ["O", "8f", 0.2498, 0.3785, 0.0042]], "relaxed_in": "r²SCAN", "starting_structure": "a calculated one from the Materials Project"}, "ground_state": {"method": "r²SCAN", "program": "dft", "energy_above_hull_meV_per_atom": 9, "magnetic_order": "none"}, "notes_on_the_results": {"notes": ["Every transition is moved up by 1.12 eV, which makes the least direct gap 6.56 eV, as in HSE06. That is also its band gap, to within 0.02 eV.", "The transition across r²SCAN's least direct gap, at Γ, is forbidden or nearly so: its Kane energy 2|p|²/m is under 0.01 eV. The first transition at that point whose mean Kane energy is 1 eV or more lies 1.11 eV higher.", "Direct absorption that is under 1 per μm, but can still matter in a thick piece, begins at the least direct gap of 6.56 eV.", "Some polarisation reaches 1 per μm at 7.28 eV, and at 7.61 eV all of them do, a spread of 0.33 eV. The first polarisation lies along b and the last at 33° from a, 90° apart.", "Up to 14 eV, the mean ε₂, smoothed, has a peak of 2.6 at 10.7 eV.", "The remaining notes are on the crystal's structure and ground state.", "The crystal lies 9 meV per atom above another structure of this formula, one from OQMD in space group P2_1/c."]}, "run_times": {"this_property": ["HSE06 single point with band energies (52 atoms, 8 k-points, bands at 1 k-point): 39 s on 16 vCPUs (AMD EPYC).", "r²SCAN single point with independent-particle optics, 2 runs (52 atoms, 30 k-points): 24 s (1 k-point for the optics, 116 empty bands) and 9.4 min (172 empty bands) on 16 vCPUs (AMD EPYC).", "Together these used 2.8 vCPU-hours."]}}